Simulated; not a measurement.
{"formula": "Sc10In3Bi3", "space_group": "P-62m", "property": "relaxed structure and formation energy", "method": {"name": "r²SCAN", "program": "our DFT code", "known_error": "On alloys and other crystals with few anions or none in our tests, it missed measured formation enthalpies by 0.05 eV per atom and volumes by 1.5% on average. Its competing phases and elements may have used any of our builds. Put on one zero, their energies agreed within 0.13 meV per atom in nine of ten, but about one magnetic run in fifty ended in another state."}, "notes": ["A learned potential took the relaxation's first steps, and DFT finished it. No distortion of lower symmetry was looked for, except any that an order of spins or orbitals brings, so the crystal may be unstable against one.", "The values with spin–orbit coupling rest on a further run, with no atom moved and the spins started along c. All the others leave it out. In our tests on six compounds, our DFT code and VASP differed by 0.01 eV per atom on average in the coupling's effect on the formation energy.", "The hull is built from a list of measured and predicted phases of these elements, in the same method. Most of those were relaxed by a learned potential and then loosely by DFT, which in a few left the potential's cell as it was.", "In our tests the cohesive energies of 22 transition metals missed by 0.4 eV per atom on average, and a compound carries its elements' errors in proportion.", "Without spin–orbit coupling, which lowers free atoms of Tl, Pb, Bi and Po, the cohesive energy is too high.", "The states at the Fermi level are averaged over about 0.1 eV.", "A label such as Sc1 counts that element's sites, in the structure's order.", "Our list of phases has no other structure of this formula, so none was compared."], "caution": "Some of these results are doubtful; see the notes after them.", "values": {"formation_energy_eV_per_atom": -0.606, "energy_above_hull_meV_per_atom": 1, "cohesive_energy_eV_per_atom": 4.0, "band_gap_eV": 0.0, "states_at_fermi_level_per_eV_per_atom": 0.48, "unenhanced_sommerfeld_coefficient_mJ_per_K2_per_mol_of_atoms": 1.12, "density_g_per_cm3": 6.12, "volume_Å3_per_atom": 24.09, "magnetic_order": "ferromagnetic", "kind_of_order_is_decided_in_this_method": false, "net_moment_μB_per_formula_unit": 1.28, "formation_energy_with_spin_orbit_eV_per_atom": -0.59, "band_gap_with_spin_orbit_eV": 0.0, "states_at_fermi_level_with_spin_orbit_per_eV_per_atom": 0.47, "dimensions_of_bonding": 3, "is_polar": false, "nearest_neighbours_Å": {"Sc–In": 2.91, "Sc–Bi": 2.93, "Sc–Sc": 2.98}, "neighbours": {"Sc1": "3 In (2 at 2.91 and 1 at 3.16 Å), 2 Bi at 3.36 Å and 10 Sc (2 at 3.48, 4 at 3.64 and 4 at 3.67 Å)", "Sc2": "3 Bi (2 at 2.93 and 1 at 3.15 Å), 2 In at 3.36 Å and 10 Sc (2 at 3.45, 4 at 3.67 and 4 at 3.70 Å)", "Sc3": "8 Sc (2 at 2.98 to 3.18 and 6 at 3.64 to 3.70 Å), 3 In at 3.01 Å and 3 Bi at 3.06 Å", "In": "9 Sc at 2.91 to 3.36 Å and 2 Bi at 3.57 Å", "Bi": "9 Sc at 2.93 to 3.36 Å and 2 In at 3.57 Å"}, "lowest_mixture_of_other_formulas": [{"formula": "Sc2In", "space_group": "P6_3/mmc", "share_of_atoms": 0.402, "formation_energy_eV_per_atom": -0.477, "structure_is_from": "the Materials Project"}, {"formula": "Sc5Bi3", "space_group": "Pnma", "share_of_atoms": 0.357, "formation_energy_eV_per_atom": -0.711, "structure_is_from": "the Materials Project"}, {"formula": "Sc5In2Bi2", "space_group": "Cmce", "share_of_atoms": 0.241, "formation_energy_eV_per_atom": -0.669, "structure_is_from": "Alexandria"}], "energy_above_that_mixture_meV_per_atom": 1}, "structure": {"cell": {"a": 8.503, "c": 6.156}, "sites": [["Sc", "3f", 0.2362, 0, 0], ["Sc", "3g", 0.7661, 0, 0.5], ["Sc", "4h", "1/3", "2/3", 0.2417], ["In", "3f", 0.608, 0, 0], ["Bi", "3g", 0.3957, 0, 0.5]], "relaxed_in": "r²SCAN", "before_relaxation": {"source": "a guess, made by putting other elements into another crystal's structure, and relaxing or resizing it with learned potentials", "space_group": "P-62m", "cell": {"a": 8.534, "c": 6.154}, "sites": [["Sc", "3f", 0.2361, 0, 0], ["Sc", "3g", 0.7676, 0, 0.5], ["Sc", "4h", "1/3", "2/3", 0.2398], ["In", "3f", 0.6092, 0, 0], ["Bi", "3g", 0.3945, 0, 0.5]]}}, "notes_on_the_results": {"notes": ["The formation energy is relative to hcp Sc (ferromagnetic in r²SCAN, unlike the real metal; the moments lower that metal by about 40 meV per Sc atom), tetragonal In and rhombohedral Bi.", "The relaxed crystal is itself among the listed phases, one built by analogy with a form of Tm₁₀In₃Bi₃.", "The magnetic order is undecided, since the lowest states are too close to rank with confidence. DFT often gives a metal weak moments that the real one lacks, so this one's may not be real."]}, "run_times": {"relaxation_and_ground_state": ["The learned potential PET-MAD, first guess at the structure, which DFT may not use (16 atoms): 10 s on 4 vCPUs (Intel Xeon).", "Our DFT code, r²SCAN single point, 3 runs (16 atoms): from 18 s (96 k-points, light settings) to 52 s (36 k-points, spin-polarised) on 4 vCPUs (AMD EPYC), summing to 1.9 min.", "Our DFT code, r²SCAN single point, 7 runs (spin-polarised): from 30 s (16 atoms, 96 k-points, light settings) to 1.8 min (32 atoms, 144 k-points) on 16 vCPUs (AMD EPYC), summing to 7.3 min.", "Our DFT code, r²SCAN relaxation (16 atoms, 150 k-points, spin-polarised, 4 steps): 42 s on 16 vCPUs (AMD EPYC).", "Our DFT code, r²SCAN single point with band energies (16 atoms, 288 k-points, bands at 78 k-points, spin-polarised): 73 s on 16 vCPUs (AMD EPYC).", "Our DFT code, r²SCAN single point with density of states (16 atoms, 80 k-points, 640-point k-mesh for the density of states, spin-polarised): 36 s on 16 vCPUs (AMD EPYC).", "Our DFT code, r²SCAN+SOC single point with density of states (16 atoms, 80 k-points, 640-point k-mesh for the density of states): 2.1 min on 16 vCPUs (Intel Xeon).", "Together these used 3.3 vCPU-hours."]}}